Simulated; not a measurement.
{"formula": "Mg4Ag5Sn", "space_group": "P4/mmm", "property": "Mössbauer parameters", "of": {"nucleus": "119Sn"}, "method": {"name": "r²SCAN", "program": "dft", "known_error": "In our tests its isomer shifts missed 27 measured ones by 0.12 mm/s on average, and its splittings were typically a quarter off, and too large for tin(II)."}, "notes": ["The parameters are for atoms at rest. Velocities are for the γ ray of 23.87 keV. The splitting has the sign of eQVzz, for the excited level's tabulated quadrupole moment Q of −132 mb (Stone, IAEA, INDC(NDS)-0833, 2021).", "The isomer shift is against CaSnO₃ or SnO₂, from the density at the nucleus by a straight line that is fitted to the measured shifts of 27 sites. How well it ranks similar crystals hasn't been tested.", "Spin–orbit coupling is left out, which can move the gradients at and beside Sn. In our tests it moved some heavy elements' by next to nothing, and Bi's in Bi₂Se₃ by over half."], "structure": {"cell": {"a": 3.373, "c": 16.438}, "sites": [["Mg", "2g", 0, 0, 0.0971], ["Mg", "2g", 0, 0, 0.2912], ["Ag", "1c", 0.5, 0.5, 0], ["Ag", "2h", 0.5, 0.5, 0.1969], ["Ag", "2h", 0.5, 0.5, 0.386], ["Sn", "1b", 0, 0, 0.5]], "relaxed_in": "r²SCAN", "starting_structure": "a calculated one from the Alexandria database"}, "values": {"sites": {"Sn": {"isomer_shift_mm_per_s": 2.55, "quadrupole_splitting_mm_per_s": 0.52, "Vzz_1e21_V_per_m2": -6.23, "asymmetry": 0, "Vzz_axis": "along c"}}}, "ground_state": {"method": "r²SCAN", "program": "dft", "energy_above_hull_meV_per_atom": 38, "magnetic_order": "none"}, "notes_on_the_results": {"notes": ["At Sn, a coarser mesh of k-points changes the quadrupole splitting by 0.05 mm/s.", "By Löwdin's projections, Sn's valence shell holds 1.74 s and 3.08 p electrons, of which the p orbital along the axis of Vzz holds 1.22 electrons, and the two across it 0.93 each on average. These counts move charge from anions to cations, so they compare only between sites with like neighbours, and to about 0.03 electron. In our tests such counts followed large changes of a gradient, but not always those of about 10%. In a few test crystals an s electron was worth about +3.6 mm/s of shift, and a p electron −0.4."]}, "run_times": {"this_property": ["r²SCAN single point with electric field gradients (10 atoms, 2,166 k-points): 14 s on 16 vCPUs (AMD EPYC).", "r²SCAN single point with electric field gradients (10 atoms, 1,014 k-points): 27 s on 4 vCPUs (AMD EPYC).", "r²SCAN single point (10 atoms, 484 k-points): 23 s on 4 vCPUs (AMD EPYC).", "Together these used 7.1 vCPU-minutes."]}}